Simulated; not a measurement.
{"formula": "PtSn5Se4", "space_group": "I4/mmm", "property": "electric field gradients and quadrupole couplings", "method": {"name": "r²SCAN+rVV10", "program": "dft", "known_error": "In our tests on 74 crystals, 83 quadrupole couplings of various elements lay typically 10% from the measured ones, and within 25% four times in five, though small ones can be far off."}, "notes": ["The gradients are for atoms at rest. Vzz is the tensor's principal value of largest size. A site's number counts its element's sites in the structure's order.", "Spin–orbit coupling is left out, which can move the gradients at and beside Pt and Sn. In our tests it moved some heavy elements' by next to nothing, and Bi's in Bi₂Se₃ by over half."], "caution": "Some of these results are doubtful; see the notes after them.", "values": {"sites": {"Pt": {"Vzz_1e21_V_per_m2": null}, "Sn1": {"Vzz_1e21_V_per_m2": 23.3, "asymmetry": 0.0}, "Sn2": {"Vzz_1e21_V_per_m2": -15.3, "asymmetry": 0.0}, "Sn3": {"Vzz_1e21_V_per_m2": 1.77, "asymmetry": 0.0}, "Se1": {"Vzz_1e21_V_per_m2": -1.2, "asymmetry": 0.0, "Vzz_axis": "along c (towards a neighbouring Sn)"}, "Se2": {"Vzz_1e21_V_per_m2": -1.19, "asymmetry": 0.0, "Vzz_axis": "along c (towards a neighbouring Sn)"}}}, "structure": {"cell": {"a": 4.101, "c": 29.501}, "sites": [["Pt", "2a", 0, 0, 0], ["Sn", "2b", 0, 0, 0.5], ["Sn", "4e", 0, 0, 0.0904], ["Sn", "4e", 0, 0, 0.2995], ["Se", "4e", 0, 0, 0.1981], ["Se", "4e", 0, 0, 0.3975]], "relaxed_in": "r²SCAN+rVV10", "starting_structure": "a calculated one from the Alexandria database"}, "ground_state": {"method": "r²SCAN+rVV10", "program": "dft", "energy_above_hull_meV_per_atom": 107, "magnetic_order": "none"}, "notes_on_the_results": {"notes": ["In 10²¹ V/m², Vzz comes out as −8.88 (asymmetry 0.00) at Pt. That isn't given as a value, since it's what is left of large parts that cancel, on which our codes have disagreed.", "At Se1, a coarser mesh of k-points changes the gradient by 22%.", "By Löwdin's projections, Se1's p orbital along the axis of Vzz holds 1.52 electrons, and the two across it 1.47 each on average; Se2's p orbital along the axis of Vzz holds 1.50 electrons, and the two across it 1.49 each on average. These counts move charge from anions to cations, so they compare only between sites with like neighbours, and to about 0.03 electron. In our tests an imbalance of under 0.2 electron followed the gradient poorly.", "At Sn1, Sn2 and Sn3, a coarser mesh of k-points may change the gradient by up to a quarter, or by 0.04 × 10²¹ V/m² where it is small."]}, "run_times": {"this_property": ["r²SCAN+rVV10 single point with electric field gradients, 2 runs (10 atoms): 15 s (1,024 k-points) and 16 s (1,600 k-points) on 16 vCPUs (AMD EPYC).", "r²SCAN+rVV10 single point (10 atoms, 400 k-points): 37 s on 4 vCPUs (AMD EPYC).", "Together these used 11 vCPU-minutes."]}}